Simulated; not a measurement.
{"formula": "Cu2CdSnSe2S2", "space_group": "Fmm2", "property": "point defect", "of": {"defect": "interstitial H"}, "method": {"name": "HSE06 supercell at one k-point, with the atoms held where r²SCAN left them after a search in PBEsol, and corrected for its size", "program": "VASP 6.6.1, with our DFT code for the band gap and the permittivities, and pydefect 0.10.1 for the correction", "known_error": "Hydrogen's levels were 0.09 eV from measured ones on average in eight semiconductors."}, "notes": ["A shallow level's depth isn't the hybrid's own, since the model takes its mass and permittivity from the study in r²SCAN.", "The remaining notes are on the crystal's structure and ground state.", "r²SCAN puts Cu's and Ag's filled d levels too high, so such a compound's gap is typically 0.6 to 1.1 eV too narrow, and can close."], "caution": "Some of these results are doubtful; see the notes after them.", "values": {"host_band_gap_eV": 0.86, "stable_charges": [1, 0], "transition_levels": [{"charges": "+1/0", "above_valence_band_eV": 0.86, "below_conduction_band_eV": 0.0, "kind": "shallow donor"}]}, "structure": {"cell": {"a": 8.08, "b": 8.071, "c": 11.194}, "sites": [["Cu", "8b", 0.25, 0.25, 0], ["Cd", "4a", 0, 0, 0.2282], ["Sn", "4a", 0, 0, 0.7345], ["Se", "8d", 0.2464, 0, 0.8776], ["S", "8c", 0, 0.2393, 0.5976]], "relaxed_in": "r²SCAN", "starting_structure": "a calculated one from the Open Quantum Materials Database"}, "ground_state": {"method": "r²SCAN", "program": "our DFT code", "energy_above_hull_meV_per_atom": 20, "magnetic_order": "none"}, "notes_on_the_results": {"notes": ["Charges from +1 to −1 were calculated, in a supercell of 48 atoms whose images lie 10.6 Å apart. There, at one mean-value k-point, away from Γ, VASP relaxed twelve defect structures with PBEsol, and then, with r²SCAN, the best at each charge that the defect held. A relaxation stops, often at its first step in the second functional, once it is predicted to gain under 4 meV more in the first or 8 meV in the second, and that gain is counted. One that runs out of steps may have up to 50 meV left. The size correction (after Kumagai and Oba) uses a static permittivity of 12.5 to 12.8 by axis, from our DFT code's perturbation theory with r²SCAN. That functional gives this crystal a direct gap of only 0.19 eV, so the permittivity is a rough one, from a coarse k-mesh that avoids the points of high symmetry.", "VASP then ran HSE06 on three of the defect's structures and on the perfect cell, with the atoms held. Those are the states that were stable in r²SCAN or might become so, and the hybrid hasn't tested any other charge. The valence-band top is the perfect cell's highest level, moved by r²SCAN's step from its k-point to the true top, and the gap of 0.9 eV is HSE06's by our DFT code. These values leave out spin–orbit coupling, which narrows the ground state's gap by 0.02 eV.", "As the Fermi level rises through the gap, the defect's charge goes from +1 to 0. (+1/0) is shallow: no deeper state of its electron was found, and a hydrogen-like model with a calculated band mass of 0.11 free-electron masses binds it by under 0.01 eV. No negative state was found to be stable in the gap (though the crossing (+1/−1) lies only 0.18 eV inside the conduction band).", "Counting from the valence-band top, the study from r²SCAN's energies, in the same gap, has (+1/0) shallow, under 0.01 eV from the conduction-band bottom by a hydrogen-like model.", "At a charge of +1, it has 1 S at 1.39 Å, and one Cu atom has moved 0.8 Å away from it.", "Only its likeliest places were calculated, so a lower one may have been missed. With so narrow a gap in r²SCAN the bands are far from parabolic, so the band mass is rough, and so is a shallow level's depth. Only the nearest neighbours are listed, so longer bonds may be left out."]}, "run_times": {"this_property": ["Our DFT code, r²SCAN single point (8 atoms, 4×4×4 k-mesh): 8 s on 4 vCPUs (AMD EPYC).", "Our DFT code, HSE06 single point with band energies, 2 runs (8 atoms, 75 k-points): 71 s (bands at 2 k-points) and 96 s (bands at 4 k-points) on 16 vCPUs (AMD EPYC).", "Our DFT code, HSE06 single point (8 atoms, 75 k-points): 55 s on 16 vCPUs (AMD EPYC).", "Our DFT code, r²SCAN single point with band energies (8 atoms, 5×5×5 k-mesh, bands at 4 k-points): 13 s on 4 vCPUs (AMD EPYC).", "Our DFT code, r²SCAN DFPT permittivity and Born charges with their ground state (8 atoms, 4×4×4 k-mesh): 3.3 min on 16 vCPUs (AMD EPYC).", "Our DFT code, r²SCAN DFPT Γ-point phonons with their ground state (8 atoms, 4×4×4 k-mesh): 11 min on 16 vCPUs (AMD EPYC).", "pydefect, finite-size charge corrections, 15 runs: 2 to 3 s each on 4 vCPUs, summing to 39 s.", "Its runs, timed or not, include those on the perfect crystal, and the semilocal search for the defect's structures."]}}